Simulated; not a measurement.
{"fragment": "Pt(cyclo[CH2CH2CHCHCH2CHCHCH])", "formula": "PtC8H11", "face": "Pt(111)", "about": "Part of a network of reactions for the thermal atomic layer deposition of Pt on itself. The slab was cut from the crystal at rev-vdW-DF2's lattice (a = 3.954 Å), and is 6.8 Å thick, with its lowest 50% of atoms held. In rev-vdW-DF2's tests of this slab with Cl, CO and an adatom, a finer k-mesh than the energies' moved an energy of adsorption by up to 0.02 eV (1.5%), a wider cell (where the site was the same) by 0.03 eV (1.7%), and more held layers by 0.04 eV (2.7%), where the percentages are of those energies' mean size.", "method": "Plane-wave PAW DFT. rev-vdW-DF2 made the structures and vibrations, from starts that learned potentials proposed, and r²SCAN+rVV10, optB88-vdW and RPBE are single points on those structures. optB88-vdW is close kin to rev-vdW-DF2, so their agreement shows little, and RPBE has no dispersion, so it binds large fragments too weakly. A star marks what is adsorbed. Each fragment is alone in its cell on a clean face, where a film that grows is crowded and rough. Energies are electronic, with no zero-point energy unless they say so. The slab is Pt76, with its lowest 38 atoms held, in a cell of 1.29 nm² by 25 Å, with a dipole correction. Its k-mesh is 2×2 shifted for structures and 3×3 shifted for energies, which are extrapolated from a Gaussian smearing of 0.2 eV. Each energy had a search for lower electronic states. rev-vdW-DF2's also tested for a magnet, and the other methods have spin only where it found one. Free molecules and solids were relaxed in rev-vdW-DF2 too, in cells and meshes of their own, and each method has one cutoff for them and the slab. Atoms count as bonded within 1.22 times the sum of their covalent radii plus 0.1 Å, and hollows of different stacking aren't told apart. Wavenumbers are with the slab held still, so by the reduced mass the stretch of a bond to one of its atoms is too low, by up to about half where that atom is much the lighter.", "search": "The learned potential PET-MAD relaxed 112 starts, which were made by docking it at random sites. It then tried 96 changes to the lowest. Another learned potential relaxed 144 more starts. DFT relaxed 6 of the proposed structures. Its state came from none of those searches' starts, but from a second search or a saddle's descent.", "known_errors": ["Against 9 binding energies of H, O and small molecules on Ru, Rh and Ir, derived from measurements, the mean absolute error was 0.33 eV (29% of the mean size) in rev-vdW-DF2, 0.49 (43%) in r²SCAN+rVV10, 0.33 (29%) in optB88-vdW and 0.29 (25%) in RPBE. In rev-vdW-DF2, all of them were too strong. RPBE's error is mostly that of NH₃ and two alkanes, which it binds too weakly or not at all. In rev-vdW-DF2, 7 differences between them of over 0.2 eV (0.61 on average) were 25% off, and 100% had the right sign. So rev-vdW-DF2 missed our pass mark (0.2 eV and 25%, with differences under 50% off and 85% right in sign). Trends between faces are barely tested. No measured case had a halogen, a precursor or a large ligand, or was on Mo or a compound.", "In all 26 whole reactions that were checked against tabulated enthalpies (of metal halides, carbonyls and RuO₄), all four methods put the way from the gaseous precursor to the film too far uphill, by a mean 1.6 to 1.9 eV a molecule (47% to 57% of the mean size). Their spread doesn't show this error, and how it's shared among the steps is unknown.", "A random 75 early fragments were searched again, about three times as hard and from another seed. In rev-vdW-DF2 that found a state over 0.1 eV lower (3% of a mean formation energy) in 6 of them, by at most 0.8 eV. The larger ones among them had had about 50 to 65 starts on PET-MAD, where later ones have 112."], "first_starts_that_became_something_else_on_PET-MAD": {"Pt([CH]1[CH2][CH][CH]2[CH2][CH2][CH][CH]12)*": 7, "Pt([CH]1[CH][CH]2[CH2][CH2][CH][CH]2[CH2]1)*": 1, "Pt(cyclo[CH2CH2CHCHCHCHCHCH])* + H*": 1}, "formation_energy_eV": {"reaction": "Pt(solid) + 8 CH4(g) → Pt(cyclo[CH2CH2CHCHCH2CHCHCH])* + 10.5 H2(g)", "rev-vdW-DF2": 6.74, "r²SCAN+rVV10": 7.36, "optB88-vdW": 6.71, "RPBE": 9.44, "range": "2.73 eV, 36% of their mean size (0.65 eV without RPBE)", "signs": "agree"}, "in_rev-vdW-DF2": {"bonded": "Pt to 3 Pt; C to 1 Pt (×2)", "bonds_to_the_slab_Å": {"Pt1–Pt(s)": [2.61, 2.61, 2.83], "C2–Pt(s)": [2.12], "C4–Pt(s)": [2.14]}, "own_bonds_Å": {"C2–C4": 1.51, "C4–C6": 1.54, "Pt1–C9": 2.15, "C6–C9": 1.52, "Pt1–C11": 2.15, "C9–C11": 1.42, "C11–C13": 1.51, "C13–C16": 1.54, "Pt1–C19": 2.09, "C2–C19": 1.51, "C16–C19": 1.55}, "bader_charge_e": 0.36, "bader_charges_e": {"Pt1": 0.2, "C2": -0.04, "C4": -0.04, "C6": 0.04, "C9": -0.05, "C11": -0.06, "C13": 0.05, "C16": 0.04, "C19": -0.04}, "work_function_eV": {"clean": 5.95, "with_it": 4.57}, "d_band_centre_of_the_bonded_atoms_when_clean_eV": -2.18, "largest_move_of_a_slab_atom_Å": 0.25, "wavenumbers_cm-1": "49 71 92 106 127 162 193 232 267 327 356 418 424 438 489 562 597 674 703 740 794 809 835 864 900 931 943 947 974 999 1024 1041 1079 1097 1145 1170 1195 1212 1220 1256 1270 1289 1313 1316 1357 1405 1418 1441 1454 2882 2892 2903 2948 2952 2955 2956 2960 2993 2998 3036", "poses_and_their_eV_above_it_on_the_structures_mesh": [["Pt to 3 Pt; C to 1 Pt (×2)", 0.0], ["Pt to 3 Pt; C to 1 Pt (×2)", 0.27], ["Pt to 3 Pt", 0.33], ["Pt to 3 Pt", 0.42], ["Pt to 3 Pt; C to 1 Pt", 0.45]], "structure_Å": "Pt1 0.00 0.00 2.08; C2 1.36 -2.56 2.20; H3 2.23 -3.20 2.45; C4 0.08 -3.35 2.26; H5 0.27 -4.38 2.59; C6 -1.09 -2.77 3.09; H7 -2.00 -3.32 2.81; H8 -0.88 -3.05 4.14; C9 -1.42 -1.28 3.06; H10 -2.38 -1.07 2.56; C11 -0.97 -0.29 3.97; H12 -1.64 0.55 4.15; C13 0.10 -0.52 5.01; H14 0.50 0.47 5.30; H15 -0.34 -0.95 5.93; C16 1.23 -1.40 4.47; H17 2.18 -1.14 4.98; H18 1.04 -2.46 4.71; C19 1.43 -1.25 2.94; H20 2.38 -0.73 2.72; Pt(s) 1.49 0.60 0.03; Pt(s) -0.86 -1.15 -0.11; Pt(s) -1.11 1.67 0.08; Pt(s) 1.78 -2.25 0.14; Pt(s) -0.45 -3.85 0.25"}, "run_times": ["a search for a fragment's poses with the learned potential PET-MAD (96 atoms): 824 s on 16 vCPUs (AMD EPYC).", "relaxations with a learned potential, and not DFT (96 atoms): 20 s on one shared H100.", "rev-vdW-DF2 relaxation of a slab, 7 runs (76 to 96 atoms): 85 to 1,015 s each on 16 vCPUs (AMD EPYC, Intel Xeon).", "rev-vdW-DF2 single point on a slab, with a search for lower electronic states, 3 runs (76 to 96 atoms): 26 to 546 s each on 16 vCPUs (AMD EPYC).", "r²SCAN+rVV10 single point on a slab, with a search for lower electronic states, 2 runs (76 to 96 atoms): 201 to 319 s each on 16 vCPUs (AMD EPYC).", "optB88-vdW single point on a slab, with a search for lower electronic states, 2 runs (76 to 96 atoms): 106 to 121 s each on 16 vCPUs (AMD EPYC).", "RPBE single point on a slab, with a search for lower electronic states, 2 runs (76 to 96 atoms): 88 to 152 s each on 16 vCPUs (Intel Xeon).", "rev-vdW-DF2 force constants of an adsorbate by finite differences in the DFT code, 4 runs (96 atoms): 716 to 998 s each on 16 vCPUs (AMD EPYC, Intel Xeon)."]}